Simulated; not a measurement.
{"formula": "RbIn2TaCl8", "space_group": "P2/m", "property": "effective masses", "method": {"name": "r²SCAN+rVV10 without spin–orbit coupling or phonons, as the bare bands' conductivity masses, averaged over each edge's carriers at 300 K", "program": "The DFT code and BoltzTraP2 26.3.1", "known_error": "In our tests against HSE06 with spin–orbit coupling, r²SCAN's mean masses were 8% off for the electrons of 12 semiconductors and 13% off for the holes of nine, which were mostly too light."}, "notes": ["A carrier's mass is the harmonic mean over directions.", "The distance to the next band is the least at one k-point, among the states within 0.1 eV of the edge.", "Spin–orbit coupling on its heavy atoms can change the masses markedly.", "Coordinates of k are in the reciprocal axes of the conventional cell."], "caution": "The crystal's structure or ground state is in some doubt; see the notes after the results.", "values": {"electron_mass_mₑ": 1.7, "electron_masses_by_direction_mₑ": {"at 7° from [101]": 0.81, "at 19° from [10−1]": 2.6, "along b": 7.1}, "electron_density_of_states_mass_mₑ": 2.5, "effective_density_of_conduction_states_at_300_K_per_cm3": 9.6e+19, "conduction_bottom_at": "zone-boundary point k = (0.5, 0.5, −0.5)", "distance_to_the_next_conduction_band_eV": 0.09, "hole_mass_mₑ": 0.83, "hole_masses_by_direction_mₑ": {"along [101]": 0.46, "along b": 0.75, "at 13° from [10−1]": 14}, "hole_density_of_states_mass_mₑ": 2.4, "effective_density_of_valence_states_at_300_K_per_cm3": 9.2e+19, "valence_top_at": "zone-boundary point k = (0, 0.5, 0.5)", "distance_to_the_next_valence_band_eV": 0.71}, "structure": {"cell": {"a": 5.849, "b": 9.192, "c": 7.212, "beta": 109.49}, "sites": [["Rb", "1a", 0, 0, 0], ["In", "2l", 0.5, 0.2321, 0.5], ["Ta", "1b", 0, 0.5, 0], ["Cl", "2m", 0.418, 0, 0.7225], ["Cl", "2n", 0.4106, 0.5, 0.1887], ["Cl", "4o", 0.0602, 0.3164, 0.788]], "relaxed_in": "r²SCAN+rVV10", "starting_structure": "a calculated one from the Alexandria database"}, "ground_state": {"method": "r²SCAN+rVV10", "program": "dft", "energy_above_hull_meV_per_atom": 88, "magnetic_order": "none"}, "notes_on_the_results": {"notes": ["The remaining notes are on the crystal's structure and ground state.", "The crystal's strongest bonds, judged by their lengths, formed layers before its relaxation, and now form a three-dimensional network.", "At its size, the gap in r²SCAN+rVV10 is typically 20 to 40% too narrow, by our tests, and can be under half the real one."]}, "run_times": {"this_property": ["r²SCAN+rVV10 single point with band energies, 6 runs (12 atoms, 36 k-points): from 8 s (bands at 52 k-points) to 26 s (bands at 320 k-points) on 16 vCPUs, summing to 86 s.", "BoltzTraP2, band interpolation and Boltzmann transport (12 atoms, 5 bands, 647 irreducible k-points): 19 s on 4 vCPUs (Intel Xeon).", "Together these used 24 vCPU-minutes."]}}